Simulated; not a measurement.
{"formula": "RbAuTe", "space_group": "Pmma", "property": "Bader charges", "method": {"name": "r²SCAN+rVV10, with Bader's analysis of the density", "program": "our DFT code", "known_error": "In our tests on over 100 crystals, our DFT code's and VASP's mean charges of an element differed by 0.01 e in the median, and by about 0.3 e at most, in perchlorates, where our DFT code's match a calculation with all the electrons."}, "notes": ["A Bader charge is not an oxidation state: in a salt it's usually smaller, and in an alloy it also counts how the atoms share the space.", "Our own script averages the atoms' charges, and gives any maximum of the density on a bond between two like atoms of a non-metal or metalloid to those atoms.", "The values leave out spin–orbit coupling.", "The remaining notes are on the crystal's structure and ground state.", "Without spin–orbit coupling, a narrow gap in r²SCAN+rVV10 of a compound of Sb, Te, Hg or Tl can be too wide as well as too narrow.", "With spin–orbit coupling a gap in r²SCAN+rVV10 is usually too narrow, so it needn't be nearer the real one than the gap without."], "values": {"mean_charges_e": {"Rb": 0.8, "Au": -0.34, "Te": -0.46}, "mean_basin_volumes_Å3": {"Rb": 29.0, "Au": 31.4, "Te": 45.8}}, "structure": {"cell": {"a": 5.821, "b": 5.03, "c": 7.258}, "sites": [["Rb", "2e", 0.25, 0, 0.2913], ["Au", "2b", 0, 0.5, 0], ["Te", "2f", 0.25, 0.5, 0.6991]], "relaxed_in": "r²SCAN+rVV10", "starting_structure": "a measured one from the Crystallography Open Database"}, "ground_state": {"method": "r²SCAN+rVV10", "program": "our DFT code", "energy_above_hull_meV_per_atom": 0, "magnetic_order": "none"}, "run_times": {"this_property": ["Our DFT code, r²SCAN+rVV10 single point with Bader charges (6 atoms, 180 k-points): 18 s on 4 vCPUs (AMD EPYC)."]}}